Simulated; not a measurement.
{"formula": "Y4Te2SeS", "space_group": "P2/m", "property": "optical response and colour of a metal", "method": {"name": "r²SCAN+rVV10", "program": "dft", "known_error": "In our tests on 21 metals, its reflectance near 633 nm missed the measured one by 4 percentage points in the median, but by 19 to 28 in copper, TiN and AuAl₂, and in an earlier test by 38 in VN."}, "notes": ["The spectrum is that of independent particles, without local fields or spin–orbit coupling. The free electrons' damping isn't calculated, but taken as 0.1 eV. The transitions between bands are smeared by 0.1 eV, and their lifetimes, which would smooth peaks and dips, are left out.", "A reflectance is a flat surface's at normal incidence, and the colour is that of its mirror reflection in daylight. They and ε are means over polarisations. The film is free-standing and has that mean ε, and the sunlight is AM1.5G. The sphere is far smaller than the wavelength, and a value for a range is a mean over photon energy.", "The lowest plasmon is taken as the first energy at which ε₁ rises through zero with an ε₂ under 2, or under 5 if that zero is sharp. The strongest peak of energy loss can lie far higher. Over 8 eV ε₁ often grazes zero, so the plasmon can be many eV wide, and another zero could have counted. Its energy hasn't been tested against measurement."], "structure": {"cell": {"a": 7.186, "b": 4.114, "c": 7.307, "beta": 108.88}, "sites": [["Y", "2m", 0.2497, 0, 0.7102], ["Y", "2n", 0.2754, 0.5, 0.294], ["Te", "1a", 0, 0, 0], ["Te", "1e", 0.5, 0.5, 0], ["Se", "1f", 0, 0.5, 0.5], ["S", "1g", 0.5, 0, 0.5]], "relaxed_in": "r²SCAN+rVV10", "starting_structure": "a calculated one from the Alexandria database"}, "values": {"unscreened_plasma_energy_of_free_electrons_eV": 2.52, "least_unscreened_plasma_energy_over_polarisations_eV": 1.48, "polarisation_of_plasmon_and_onset": "in the direction in which the crystal conducts best", "lowest_plasmon_eV": 16.52, "interband_onset_eV": null, "reflectance_percent": {"450 nm": 25, "550 nm": 41, "633 nm": 49, "650 nm": 51}, "permittivity_at_633_nm": {"ε1": -2.2, "ε2": 11}, "interband_ε2": {"0.5 eV": 73, "0.75 eV": 29, "1 eV": 15, "1.25 eV": 11, "1.5 eV": 12, "2 eV": 10, "3 eV": 4.0, "5 eV": 7.5}, "plasmonic_quality_−ε1/ε2_at_633_nm": 0.2, "colour_CIELAB": {"L*": 70, "a*": 2, "b*": 21, "C*": 21}, "sunlight_absorbed_by_an_opaque_piece_percent": 49, "daylight_through_a_10_nm_film_percent": 47, "width_of_hyperbolic_range_eV": 0.78, "absorption_of_a_small_sphere_in_water_um2_per_um3": {"400 to 700 nm": 29, "700 to 1350 nm": 8.6}, "mean_interband_ε2_from_800_to_2500_nm": 23}, "ground_state": {"method": "r²SCAN+rVV10", "program": "dft", "energy_above_hull_meV_per_atom": 40, "magnetic_order": "none"}, "notes_on_the_results": {"notes": ["The free electrons' plasma energy is 2.52 eV (2.9 along a, 2.9 along b and 1.5 perpendicular to the ab plane). The plasmon is given for light polarised in the direction in which the crystal conducts best. That polarisation's ε₁ first rises through zero at 2.40 eV, but with an ε₂ of 4.1 that is too damped to count as a plasmon. With such a loss a zero counts only if its width is under a fifth of its energy, and this one's width is 1.21 eV. The lowest zero that is sharp, or has little loss, is the plasmon at 16.52 eV.", "Up to 8 eV, the mean ε₂ of the transitions between bands has local peaks of 15 at 1.7 eV and 8.1 at 5.5 eV. For light polarised in the direction in which the crystal conducts best, the ε₂ of the transitions between bands is already over 1 at 0.3 eV, the lowest energy that is looked at, so no onset is given. A clear window, in which it stays under 1 just above the plasmon, is looked for only where the plasmon lies under 5 eV.", "At 633 nm, depending on the polarisation, the reflectance runs from 46 to 55%, a contrast of 9 points.", "Between 0.5 and 5 eV, a small sphere of it in water absorbs with its most prominent peak at 2.28 eV, where its cross-section for each volume is 34 μm² per μm³ and ε is −1.0 + 4.3i for the polarisation that absorbs most. The sphere's plasmon needs ε₁ near −3.5 and a small ε₂.", "From 0.75 eV to 1.53 eV the crystal is hyperbolic: ε₁ is negative for one polarisation and positive for another, and in both larger in size than ε₂. The loss matters least at 1.24 eV, where ε is −17 + 11i along b and 22 + 10i perpendicular to the ab plane. Its lower end is set by the negative ε₁, and just beyond it ε is −48 + 49i along b. Its upper end is set by the positive ε₁, and just beyond it ε is 23 + 23i perpendicular to the ab plane."]}, "run_times": {"this_property": ["r²SCAN+rVV10 single point with independent-particle optics (8 atoms, 300 k-points, 150-point k-mesh for the optics, 127 bands, k·p interpolation between the k-points): 34 s on 16 vCPUs (AMD EPYC)."]}}